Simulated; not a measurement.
{"formula": "MgGeO3", "space_group": "Pbca", "property": "point defect", "of": {"defect": "interstitial H"}, "method": {"name": "DD-RSH-CAM supercell at one k-point, with the atoms held where r²SCAN left them after a search in PBEsol, and corrected for its size", "program": "VASP 6.6.1, with our DFT code for the band gap and the permittivities, and pydefect 0.10.1 for the correction", "known_error": "Hydrogen's levels were 0.13 eV from measured ones on average in eight semiconductors, though in wide gaps it came out deep where a shallow state is also seen."}, "notes": ["Charges from +1 to −1 were calculated, in a supercell of 160 atoms whose images lie 10.4 Å apart. There, at one mean-value k-point, away from Γ, VASP relaxed eleven defect structures with PBEsol, and then, with r²SCAN, the best at each charge that the defect held. A relaxation stops, often at its first step in the second functional, once it is predicted to gain under 4 meV more in the first or 8 meV in the second, and that gain is counted. One that runs out of steps may have up to 50 meV left. The size correction (after Kumagai and Oba) uses a static permittivity of 7.6 to 8.0 by axis.", "Only its likeliest places were calculated, so a lower one may have been missed. Only the nearest neighbours are listed, so longer bonds may be left out.", "In our tests on nine oxides of Zn, Cd or main-group metals, DD-RSH-CAM's gap was always wider than the measured one, by 0.7 eV on average. So this gap may be too wide, and levels may lie nearer one edge or both than is given.", "The remaining notes are on the crystal's structure and ground state.", "A real form can lie above another if it is made at high pressure or temperature. DFT can also misrank two forms, as r²SCAN puts rutile above anatase, and hcp Co above bcc.", "The gap in r²SCAN is typically 20 to 30% too narrow, by our tests."], "caution": "The crystal's structure or ground state is in some doubt; see the notes after the results.", "structure": {"cell": {"a": 5.344, "b": 18.852, "c": 8.947}, "sites": [["Mg", "8c", 0.1506, 0.1233, 0.1569], ["Mg", "8c", 0.1583, 0.1222, 0.5115], ["Ge", "8c", 0.0406, 0.7293, 0.6547], ["Ge", "8c", 0.1939, 0.0278, 0.8398], ["O", "8c", 0.0195, 0.6791, 0.1596], ["O", "8c", 0.0335, 0.6871, 0.4853], ["O", "8c", 0.1283, 0.5557, 0.678], ["O", "8c", 0.1616, 0.1931, 0.7085], ["O", "8c", 0.1696, 0.5696, 0.988], ["O", "8c", 0.184, 0.5647, 0.3379]], "relaxed_in": "r²SCAN", "starting_structure": "a calculated one from the Materials Project"}, "values": {"host_band_gap_eV": 7.15, "stable_charges": [1, -1], "transition_levels": [{"charges": "+1/-1", "above_valence_band_eV": 5.87, "below_conduction_band_eV": 1.28}]}, "ground_state": {"method": "r²SCAN", "program": "our DFT code", "energy_above_hull_meV_per_atom": 6, "magnetic_order": "none"}, "notes_on_the_results": {"notes": ["VASP then ran DD-RSH-CAM on three of the defect's structures and on the perfect cell, with the atoms held. Those are the states that were stable in r²SCAN or might become so, and the hybrid hasn't tested any other charge. The valence-band top is the perfect cell's highest level, moved by r²SCAN's step from its k-point to the true top, and the gap of 7.1 eV is DD-RSH-CAM's by our DFT code. DD-RSH-CAM's share of exact exchange falls from 100% at short range to 32% at long range, which is the inverse of the crystal's electronic permittivity, and is half way between at 0.3 Å.", "As the Fermi level rises through the gap, the defect's charge goes from +1 to −1. (+1/−1) lies 5.87 eV above the valence-band top and 1.28 eV below the conduction-band bottom. It takes more than one electron at once (negative U), and there the charge 0 lies 0.86 eV higher.", "Counting from the valence-band top, the study from r²SCAN's energies, in HSE06's gap of 5.0 eV, has (+1/−1) at 4.22 eV. That puts (+1/−1) 0.77 eV below HSE06's conduction-band bottom.", "At a charge of +1, it has 1 O at 1.02 Å. At a charge of −1, it has 1 Ge at 1.55 Å.", "The remaining notes are on the crystal's structure and ground state.", "The crystal lies 6 meV per atom above another structure of this formula, a measured one (COD 9000963) in space group C2/c."]}, "run_times": {"this_property": ["Our DFT code, r²SCAN DFPT permittivity and Born charges with their ground state (80 atoms, 12 k-points, further k-points of its own for the field's response): 1.8 min on 16 vCPUs (AMD EPYC).", "Our DFT code, RPA@r²SCAN dielectric matrix at one q-point with its ground state (80 atoms, 2 k-points, 3,760 empty bands, 100 eV screening cutoff): 11 min on 16 vCPUs (AMD EPYC).", "Our DFT code, DD-RSH-CAM single point (80 atoms, 8 k-points): 5.7 min on 32 vCPUs (AMD EPYC).", "Our DFT code, r²SCAN single point (80 atoms, 12 k-points): 13 s on 16 vCPUs (AMD EPYC).", "Our DFT code, HSE06 single point (80 atoms, 8 k-points): 3.9 min on 32 vCPUs (AMD EPYC).", "Our DFT code, r²SCAN single point with band energies (80 atoms, 24 k-points, bands at 4 k-points): 32 s on 16 vCPUs (AMD EPYC).", "Our DFT code, r²SCAN DFPT Γ-point phonons, permittivity and Born charges with their ground state (80 atoms, 12 k-points, further k-points of its own for the field's response): 18 min on 16 vCPUs (Intel Xeon).", "pydefect, finite-size charge corrections, 20 runs: 2 to 5 s each on 4 vCPUs, summing to 58 s.", "Its runs, timed or not, include those on the perfect crystal, and the semilocal search for the defect's structures."]}}